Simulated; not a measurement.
{"formula": "C30H35N3O4", "space_group": "P1", "property": "relaxed structure and formation energy", "method": {"name": "r²SCAN+rVV10", "program": "dft", "known_error": "On molecular and organic crystals with hydrogen in our tests, none with a Hubbard U, it put 14 formation energies 0.1 eV per atom below their measured enthalpies, and made volumes 5% too small, on average. Its competing phases and elements may have used any of our builds. Put on one zero, their energies agreed within 0.13 meV per atom in nine of ten, but about one magnetic run in fifty ended in another state."}, "notes": ["The hull is built from a list of measured and predicted phases of these elements, in the same method. Most of those were relaxed by a learned potential and then loosely by DFT, which in a few left the potential's cell as it was.", "The formation energy leaves out zero-point energy, which matters with so much hydrogen, and in our tests those of compounds rich in N–H bonds lay 0.06 to 0.19 eV per atom below their measured enthalpies.", "The cohesive energy is relative to free atoms, and not to free molecules.", "An organic compound can lie far above the hull and still keep, since its bonds change only over high barriers.", "The groups are judged by their atoms' distances, and leave out bonds to metals.", "A label such as C1 counts that element's sites, in the structure's order.", "The formation energy is relative to graphite, H₂ molecules, O₂ molecules and N₂ molecules.", "Our list of phases has no other structure of this formula, so none was compared.", "In a crystal of molecules, the gap in r²SCAN+rVV10 was typically 35 to 45% narrower than by G₀W₀ in our tests."], "values": {"formation_energy_eV_per_atom": -0.146, "energy_above_hull_meV_per_atom": 176, "cohesive_energy_eV_per_atom": 4.85, "band_gap_eV": 3.5, "gap_is_direct": false, "least_direct_gap_eV": 3.54, "density_g_per_cm3": 1.37, "volume_Å3_per_atom": 8.44, "magnetic_order": "none", "covalent_groups_of_non_metals_per_formula_unit": {"C30H33N3O3": 1, "H2O": 1}, "dimensions_of_bonding": 0, "is_polar": true, "nearest_neighbours_Å": {"H–O": 0.99, "H–N": 1.05, "C–H": 1.07, "C–N": 1.32, "C–C": 1.34, "C–O": 1.36}, "neighbours": {"C1, C5, C6, C17 and C29": "2 H at 1.09 to 1.10 Å (104 to 108° apart) and 2 C at 1.49 to 1.56 Å (C–C–C 111 to 116°)", "C2": "2 H at 1.10 Å (107° apart), 1 O at 1.42 Å and 1 C at 1.52 Å (O–C–C 109°)", "C3": "3 H (2 at 1.09 and 1 at 1.10 Å) and 1 N at 1.45 Å", "C4": "1 H at 1.10 Å, 1 N at 1.47 Å and 2 C at 1.56 Å", "C7": "1 O at 1.43 Å and 3 C (1 at 1.52, 1 at 1.53 and 1 at 1.56 Å)", "C8, C11, C13, C15, C18, C21, C23 and C27": "1 H at 1.08 to 1.09 Å and 2 C at 1.34 to 1.49 Å (C–C–C 120 to 125°)", "C9, C14, C16 and C25": "3 C at 1.34 to 1.51 Å", "C10": "2 H at 1.09 and 1.10 Å (107° apart), 1 N at 1.47 Å and 1 C at 1.52 Å (N–C–C 110°)", "C12": "4 C at 1.49 to 1.54 Å", "C19": "1 H at 1.09 Å, 1 O at 1.49 Å and 2 C at 1.51 and 1.53 Å", "C20": "2 C at 1.38 and 1.46 Å and 1 N at 1.38 Å", "C22": "1 H at 1.08 Å and 2 N at 1.32 and 1.35 Å (N–C–N 112°)", "C24 and C26": "1 O at 1.36 to 1.37 Å and 2 C at 1.38 to 1.40 Å", "C28": "1 H at 1.07 Å, 1 N at 1.36 Å and 1 C at 1.38 Å (N–C–C 107°)", "C30": "3 H (2 at 1.09 and 1 at 1.10 Å) and 1 O at 1.42 Å", "H1, H2, H3, H4, H5, H6, H7, H8, H9, H11, H12, H14, H15, H16, H17, H18, H19, H20, H21, H22, H23, H24, H25, H26, H27, H28, H29, H31, H32, H33, H34 and H35": "1 C at 1.07 to 1.10 Å", "H10 and H13": "1 O at 0.99 Å, facing 1 N at 1.79 to 1.84 Å (O–H···N 162 to 171°)", "H30": "1 N at 1.05 Å, facing 1 O at 1.65 Å (N–H···O 177°)", "O1": "2 H at 0.99 Å (105° apart)", "O2, O3 and O4": "2 C at 1.36 to 1.49 Å (105 to 118° apart)", "N1": "3 C (1 at 1.45 and 2 at 1.47 Å)", "N2": "2 C at 1.32 and 1.38 Å (106° apart)", "N3": "1 H at 1.05 Å and 2 C at 1.35 and 1.36 Å (C–N–C 107°)"}, "lowest_mixture_of_other_formulas": [{"formula": "C", "share_of_atoms": 0.354}, {"formula": "CH4", "space_group": "I-43m", "share_of_atoms": 0.312, "formation_energy_eV_per_atom": -0.258, "structure_is_from": "the Materials Project"}, {"formula": "NH3·H2O", "space_group": "Pbca", "share_of_atoms": 0.292, "formation_energy_eV_per_atom": -0.675}, {"formula": "H2O", "space_group": "R-3", "share_of_atoms": 0.042, "formation_energy_eV_per_atom": -1.067, "structure_is_from": "the Materials Project"}], "energy_above_that_mixture_meV_per_atom": 176}, "structure": {"cell": {"a": 7.16, "b": 9.387, "c": 9.357, "alpha": 103.71, "beta": 93.49, "gamma": 94.05}, "sites": [["C", "1a", 0, 0, 0], ["C", "1a", 0.003, 0.1302, 0.9297], ["C", "1a", 0.0949, 0.4909, 0.6982], ["C", "1a", 0.1347, 0.4552, 0.9485], ["C", "1a", 0.1551, 0.3647, 0.1861], ["C", "1a", 0.1756, 0.6198, 0.0333], ["C", "1a", 0.2225, 0.3477, 0.0317], ["C", "1a", 0.2784, 0.3019, 0.2852], ["C", "1a", 0.3663, 0.6565, 0.1175], ["C", "1a", 0.4001, 0.4476, 0.7942], ["C", "1a", 0.3952, 0.8587, 0.7145], ["C", "1a", 0.4344, 0.384, 0.0406], ["C", "1a", 0.441, 0.795, 0.201], ["C", "1a", 0.4598, 0.2795, 0.269], ["C", "1a", 0.4606, 0.7516, 0.6039], ["C", "1a", 0.4764, 0.5423, 0.1199], ["C", "1a", 0.5021, 0.3576, 0.8843], ["C", "1a", 0.5062, 0.9178, 0.8458], ["C", "1a", 0.5558, 0.3127, 0.1403], ["C", "1a", 0.5727, 0.2238, 0.3751], ["C", "1a", 0.6185, 0.8132, 0.2774], ["C", "1a", 0.6411, 0.1289, 0.5583], ["C", "1a", 0.638, 0.7043, 0.6249], ["C", "1a", 0.6467, 0.5569, 0.2007], ["C", "1a", 0.6849, 0.8721, 0.8678], ["C", "1a", 0.7274, 0.6948, 0.2774], ["C", "1a", 0.7488, 0.7649, 0.7552], ["C", "1a", 0.7657, 0.2265, 0.3924], ["C", "1a", 0.8036, 0.9303, 0.0109], ["C", "1a", 0.9864, 0.8439, 0.4199], ["H", "1a", -0.0181, 0.4302, 0.9368], ["H", "1a", 0.0114, 0.3143, 0.176], ["H", "1a", 0.086, 0.9184, 0.9383], ["H", "1a", 0.0706, 0.0375, 0.1114], ["H", "1a", 0.0666, 0.6483, 0.1099], ["H", "1a", 0.1303, 0.8295, 0.4539], ["H", "1a", 0.129, 0.4441, 0.5853], ["H", "1a", 0.132, 0.6103, 0.7215], ["H", "1a", 0.1422, 0.4809, 0.238], ["H", "1a", 0.1764, 0.2274, 0.6918], ["H", "1a", 0.1595, 0.6883, 0.9543], ["H", "1a", 0.2173, 0.2755, 0.3804], ["H", "1a", 0.2732, 0.1421, 0.5538], ["H", "1a", 0.2593, 0.8997, 0.6988], ["H", "1a", 0.3629, 0.8912, 0.2079], ["H", "1a", 0.3758, 0.7048, 0.5011], ["H", "1a", 0.433, 0.4152, 0.6788], ["H", "1a", 0.4462, 0.5656, 0.8342], ["H", "1a", 0.4518, 1, 0.9317], ["H", "1a", 0.4769, 0.2404, 0.8308], ["H", "1a", 0.618, 0.2161, 0.079], ["H", "1a", 0.631, 0.0747, 0.6477], ["H", "1a", 0.6534, 0.3886, 0.892], ["H", "1a", 0.6723, 0.9224, 0.3388], ["H", "1a", 0.6898, 0.6201, 0.5397], ["H", "1a", 0.7275, 1.009, 0.0864], ["H", "1a", 0.8191, 0.8391, 0.0639], ["H", "1a", 0.8742, 0.2708, 0.3367], ["H", "1a", 0.8869, 0.7279, 0.7708], ["H", "1a", 0.942, 0.1516, 0.547], ["H", "1a", 0.9125, 0.89, 0.5166], ["H", "1a", 0.9033, 0.2078, -0.0218], ["H", "1a", 0.9622, 0.0938, 0.811], ["H", "1a", 0.9437, 0.4701, 0.7037], ["H", "1a", 0.9877, 0.9189, 0.3463], ["O", "1a", 0.1594, 0.1387, 0.6085], ["O", "1a", 0.1896, 0.1988, 0.9477], ["O", "1a", 0.7174, 0.4245, 0.1959], ["O", "1a", 0.9024, 0.7016, 0.3455], ["N", "1a", 0.1963, 0.4202, 0.7976], ["N", "1a", 0.4968, 0.1617, 0.481], ["N", "1a", 0.8061, 0.1666, 0.5089]], "relaxed_in": "r²SCAN+rVV10", "before_relaxation": {"source": "a measured one from the Crystallography Open Database", "space_group": "P1", "cell": {"a": 7.268, "b": 9.518, "c": 9.629, "alpha": 103.34, "beta": 93.2, "gamma": 94.76}, "sites": [["C", "1a", 0, 0, 0], ["C", "1a", 0.0034, 0.1397, 0.9565], ["C", "1a", 0.0999, 0.4928, 0.7255], ["C", "1a", 0.1404, 0.4596, 0.9692], ["C", "1a", 0.1627, 0.378, 0.205], ["C", "1a", 0.1848, 0.6224, 0.0481], ["C", "1a", 0.2253, 0.3556, 0.0529], ["C", "1a", 0.2828, 0.315, 0.3013], ["C", "1a", 0.3746, 0.6582, 0.1281], ["C", "1a", 0.4002, 0.4479, 0.8162], ["C", "1a", 0.405, 0.8603, 0.7204], ["C", "1a", 0.4348, 0.3894, 0.0581], ["C", "1a", 0.4507, 0.7949, 0.2072], ["C", "1a", 0.4588, 0.29, 0.2838], ["C", "1a", 0.4657, 0.7562, 0.6142], ["C", "1a", 0.4814, 0.5462, 0.1317], ["C", "1a", 0.4995, 0.3602, 0.9053], ["C", "1a", 0.5156, 0.9168, 0.8463], ["C", "1a", 0.5536, 0.3198, 0.1568], ["C", "1a", 0.5694, 0.2334, 0.3876], ["C", "1a", 0.6247, 0.8131, 0.2806], ["C", "1a", 0.6325, 0.1383, 0.5638], ["C", "1a", 0.637, 0.7086, 0.6329], ["C", "1a", 0.6481, 0.5617, 0.2102], ["C", "1a", 0.689, 0.8714, 0.8666], ["C", "1a", 0.7292, 0.6969, 0.2833], ["C", "1a", 0.7462, 0.7674, 0.7574], ["C", "1a", 0.7574, 0.2348, 0.4044], ["C", "1a", 0.8053, 0.9276, 0.007], ["C", "1a", 0.9878, 0.8435, 0.4213], ["H", "1a", 0.0042, 0.4377, 0.9629], ["H", "1a", 0.0354, 0.3334, 0.2004], ["H", "1a", 0.0662, 0.9329, 0.9321], ["H", "1a", 0.0671, 0.0167, 0.0944], ["H", "1a", 0.0909, 0.649, 0.1161], ["H", "1a", 0.1117, 0.8348, 0.4592], ["H", "1a", 0.1311, 0.4551, 0.6282], ["H", "1a", 0.1354, 0.5965, 0.7535], ["H", "1a", 0.1627, 0.4822, 0.2463], ["H", "1a", 0.1675, 0.2296, 0.6994], ["H", "1a", 0.1756, 0.6817, 0.9777], ["H", "1a", 0.2298, 0.2911, 0.3807], ["H", "1a", 0.2585, 0.1496, 0.5764], ["H", "1a", 0.2883, 0.8935, 0.7079], ["H", "1a", 0.3834, 0.8757, 0.2108], ["H", "1a", 0.3907, 0.7174, 0.529], ["H", "1a", 0.4326, 0.42, 0.7168], ["H", "1a", 0.4397, 0.5514, 0.8534], ["H", "1a", 0.472, 0.9871, 0.9191], ["H", "1a", 0.4743, 0.2566, 0.8597], ["H", "1a", 0.5954, 0.2289, 0.1005], ["H", "1a", 0.6199, 0.0944, 0.6413], ["H", "1a", 0.6334, 0.3861, 0.9098], ["H", "1a", 0.6737, 0.9069, 0.3302], ["H", "1a", 0.6792, 0.6365, 0.5611], ["H", "1a", 0.7372, 0.9978, 0.07], ["H", "1a", 0.8176, 0.8461, 0.0521], ["H", "1a", 0.8441, 0.2707, 0.3491], ["H", "1a", 0.8639, 0.7355, 0.7683], ["H", "1a", 0.9145, 0.1596, 0.5564], ["H", "1a", 0.9158, 0.8867, 0.499], ["H", "1a", 0.9232, 0.2035, 0.0147], ["H", "1a", 0.9575, 0.1227, 0.8558], ["H", "1a", 0.9676, 0.4741, 0.731], ["H", "1a", 0.9948, 0.9045, 0.3534], ["O", "1a", 0.1501, 0.1438, 0.6218], ["O", "1a", 0.1894, 0.2067, 0.9764], ["O", "1a", 0.7159, 0.4295, 0.2076], ["O", "1a", 0.9012, 0.7032, 0.3511], ["N", "1a", 0.1985, 0.4217, 0.8215], ["N", "1a", 0.4913, 0.1712, 0.4899], ["N", "1a", 0.7957, 0.174, 0.5172]]}}, "measured": ["Measured at 233 K: a = 7.268 Å, b = 9.518 Å, c = 9.629 Å, α = 103.34°, β = 93.20° and γ = 94.76° (Journal of Organic Chemistry, 2005; COD 4020302). The relaxed volume is 5.7% smaller. In the measured cell, the relaxed fractional coordinates put every atom but H within 0.16 Å of its measured place, and every H within 0.36 Å. A measured place of H is often rough, above all where it was found with X-rays, which hardly see H and put it too near the atom that it is bonded to."], "notes_on_the_results": {"notes": ["DFT reaches this structure both by itself and after a learned potential has taken the relaxation's first steps. No distortion of lower symmetry was looked for, except any that an order of spins or orbitals brings, so the crystal may be unstable against one.", "Its volume ends 6% smaller than in the measured structure from which it began. The calculation leaves out thermal and zero-point expansion.", "The strongest bonds, judged by their lengths, form separate C₃₀H₃₃O₃N₃ and H₂O groups, and the shortest contact between those is H–O at 1.65 Å. Between atoms other than H it is O–N at 2.69 Å.", "No moments survive from a start with parallel spins.", "The band gap is indirect, from the zone-boundary point k = (0.5, −0.5, 0) to the zone-boundary point k = (0, 0.5, −0.5). The least direct gap lies at the zone-boundary point k = (0, 0.5, −0.5). Here k is in the reciprocal axes of the conventional cell."]}, "run_times": {"relaxation_and_ground_state": ["The learned potential PET-MAD, first guess at the structure, which DFT may not use (72 atoms): 87 s on 4 vCPUs (AMD EPYC).", "r²SCAN+rVV10 single point, 2 runs (72 atoms, 18 k-points, spin-polarised): 14 to 37 s each on 16 vCPUs.", "r²SCAN+rVV10 relaxation, 3 runs (72 atoms): from 19 s (12 k-points, 12 steps) to 76 s (72 k-points, 2 steps) on 16 vCPUs, summing to 2.1 min.", "r²SCAN+rVV10 single point with band energies, 3 runs (72 atoms, 18 k-points): from 29 s (bands at 15 k-points) to 87 s (bands at 29 k-points) on 16 vCPUs (Intel Xeon), summing to 3.1 min.", "Together these used 1.7 vCPU-hours."]}}